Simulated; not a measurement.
{"formula": "Al2(CN2)3", "space_group": "R-3c", "property": "point defect", "of": {"defect": "interstitial Al"}, "method": {"name": "DD-RSH-CAM supercell at one k-point, with the atoms held where r²SCAN left them after a search in PBEsol, and corrected for its size", "program": "VASP 6.6.1, with our DFT code for the band gap and the permittivities, and pydefect 0.10.1 for the correction"}, "notes": ["Charges from +3 to −3 were calculated, in a supercell of 88 atoms whose images lie 10.9 Å apart. There, at one mean-value k-point, away from Γ, VASP relaxed 17 defect structures with PBEsol, and then, with r²SCAN, the best at each charge that the defect held. A relaxation stops, often at its first step in the second functional, once it is predicted to gain under 4 meV more in the first or 8 meV in the second, and that gain is counted. One that runs out of steps may have up to 50 meV left. The size correction (after Kumagai and Oba) uses a static permittivity of 5.9 to 14.1 by axis.", "Only its likeliest places were calculated, so a lower one may have been missed. Only the nearest neighbours are listed, so longer bonds may be left out.", "The remaining notes are on the crystal's structure and ground state.", "The gap in r²SCAN is typically 20 to 30% too narrow, by our tests."], "caution": "Some of these results are doubtful; see the notes after them.", "values": {"host_band_gap_eV": 5.56, "stable_charges": [3, 1, -1, -3], "transition_levels": [{"charges": "+3/+1", "above_valence_band_eV": 3.02, "below_conduction_band_eV": 2.53}, {"charges": "+1/-1", "above_valence_band_eV": 3.79, "below_conduction_band_eV": 1.77}, {"charges": "-1/-3", "above_valence_band_eV": 4.49, "below_conduction_band_eV": 1.07}]}, "structure": {"cell": {"a": 5.429, "c": 27.472}, "sites": [["Al", "12c", 0, 0, 0.1652], ["C", "18e", 0.3137, 0, 0.25], ["N", "36f", 0.001, 0.3874, 0.54]], "relaxed_in": "r²SCAN", "starting_structure": "a calculated one from the Alexandria database"}, "ground_state": {"method": "r²SCAN", "program": "our DFT code", "energy_above_hull_meV_per_atom": 70, "magnetic_order": "none"}, "notes_on_the_results": {"notes": ["VASP then ran DD-RSH-CAM on eight of the defect's structures and on the perfect cell, with the atoms held. Those are the states that were stable in r²SCAN or might become so, and the hybrid hasn't tested any other charge. The valence-band top is the perfect cell's highest level, moved by r²SCAN's step from its k-point to the true top, and the gap of 5.6 eV is DD-RSH-CAM's by our DFT code. DD-RSH-CAM's share of exact exchange falls from 100% at short range to 28% at long range, which is the inverse of the crystal's electronic permittivity, and is half way between at 0.3 Å.", "As the Fermi level rises through the gap, the defect's charge goes from +3 to +1, then −1, then −3. (+3/+1) lies 3.02 eV above the valence-band top and 2.53 eV below the conduction-band bottom. It takes more than one electron at once (negative U), and there the charge +2 lies 0.76 eV higher. (+1/−1) lies 3.79 eV above the valence-band top and 1.77 eV below the conduction-band bottom. It takes more than one electron at once (negative U), and there the charge 0 lies 0.55 eV higher. (−1/−3) lies 4.49 eV above the valence-band top and 1.07 eV below the conduction-band bottom. It takes more than one electron at once (negative U), and there the charge −2 lies 0.74 eV higher.", "Counting from the valence-band top, the study from r²SCAN's energies, in HSE06's gap of 4.2 eV, has (+3/+2) at 2.22 eV; (+2/+1) at 2.26 eV; (+1/−1) at 3.03 eV; (−1/−3) at 3.87 eV. That puts (+3/+2) 1.96 eV, (+2/+1) 1.91 eV, (+1/−1) 1.15 eV and (−1/−3) 0.31 eV below HSE06's conduction-band bottom. That study's energy at a charge of +2 isn't plain r²SCAN's, whose self-interaction tends to spread a carrier. The trapped electron's energy is taken from its orbital, as calculated in the same structure without that carrier. Not all of that study's levels are settled.", "At a charge of +3, it has 6 N at 2.05 Å. At a charge of +1, it has 6 N at 1.94 to 2.18 Å, and 2 C atoms have moved 0.7 to 0.8 Å off their sites. At a charge of −1, it has 5 N at 1.94 to 2.30 Å, and 4 C atoms have moved 0.7 to 0.8 Å off their sites. At a charge of −3, it has 6 N at 1.98 to 2.34 Å, and 4 C atoms have moved 0.7 to 0.8 Å off their sites.", "At a charge of −1, DD-RSH-CAM leaves a force of 0.7 eV/Å, net of any in the perfect cell, on an atom, so that state might gain up to some tenths of an eV by relaxing. With self-interaction taken out, the study in r²SCAN traps an electron 1.96 eV from the conduction-band bottom, at a charge of +2. Methods can differ by half an eV or more on such a carrier, even on one structure."], "on_the_method": {"known_error": "This sort of defect wasn't checked systematically, but donors' levels deeper than 0.1 eV were 0.4 eV from measured ones on average, and anion vacancies' 0.2 eV."}}, "run_times": {"this_property": ["Our DFT code, r²SCAN DFPT permittivity and Born charges with their ground state (22 atoms, 49 k-points, further k-points of its own for the field's response): 12 s on 16 vCPUs (AMD EPYC).", "Our DFT code, RPA@r²SCAN dielectric matrix at one q-point with its ground state (22 atoms, 4 k-points, 975 empty bands, 150 eV screening cutoff): 33 s on 16 vCPUs (AMD EPYC).", "Our DFT code, DD-RSH-CAM single point (22 atoms, 25 k-points): 13 s on 16 vCPUs (AMD EPYC).", "Our DFT code, DD-RSH-CAM's screened stand-in single point with band energies (22 atoms, 25 k-points, bands at 2 k-points): 43 s on 16 vCPUs (AMD EPYC).", "Our DFT code, r²SCAN single point (22 atoms, 49 k-points): 4 s on 4 vCPUs (AMD EPYC 9R45).", "Our DFT code, HSE06 single point with band energies (22 atoms, 25 k-points, bands at 2 k-points): 28 s on 16 vCPUs (AMD EPYC).", "Our DFT code, r²SCAN single point with band energies (22 atoms, 108 k-points, bands at 4 k-points): 8 s on 4 vCPUs (AMD EPYC).", "Our DFT code, r²SCAN DFPT Γ-point phonons, permittivity and Born charges with their ground state (22 atoms, 49 k-points, further k-points of its own for the field's response): 25 s on 16 vCPUs (AMD EPYC).", "pydefect, finite-size charge corrections, 33 runs: 2 to 3 s each on 4 vCPUs (AMD EPYC), summing to 71 s.", "Its runs, timed or not, include those on the perfect crystal, and the semilocal search for the defect's structures."]}}